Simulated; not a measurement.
{"series": "on α-cristobalite SiO₂(101) with 4.9 single silanols per nm²: H₂O replaces one NEtMe of grafted Hf(NEtMe)₄ after another", "what_changes": "the number of ligands already replaced", "about": "These values are gathered from the members' own records, and the series may have further members that aren't given here. A pair of members is compared in the methods that have both. The methods disagree on it if two put it in opposite orders, each by more than any stated margin, and it's otherwise too close to tell if one is within that margin. Signs are counted likewise. A percentage is null where the mean size is within the margin. Agreement between methods doesn't show that they're right.", "quantities": [{"quantity": "the barrier from the lowest earlier minimum on the surface to the saddle, in eV"}, {"quantity": "the largest rise on the whole way from the reactants to the products, any desorption included, in eV", "methods_and_checks": ["Plane-wave PAW DFT on slabs in the DFT code, with no zero-point terms. A learned potential proposed the structures, r²SCAN+rVV10 converged them, and any other method is a single point on those. This sort of step missed our check against measurements. Against 4 measured apparent activation energies, of silanes with silica's OH and of water with Al–CH₃, with zero-point terms added, r²SCAN+rVV10 was off by 0.27 eV on average (31% of their mean size), and too low in 2. On the same structures the error was 0.26 eV (30%) in HSE06-D3(BJ), 0.28 eV (33%) in rev-vdW-DF2, 0.48 eV (56%) in RPBE. Of 5 differences over 0.3 eV between those cases, r²SCAN+rVV10 had the right sign in 3, and was off by 0.45 eV (55%) on average. One reference was measured in supercritical CO₂, and one is our slope through two measured rates. No barrier of a metal precursor, or on a nitride, was checked. As a rough test of energies, one molecule's ligand exchanges in r²SCAN+rVV10 released this share of a whole cycle's measured heat, which includes the film's condensation: 72% for Al₂O₃. RPBE has no dispersion term, so can put a state that dispersion binds, as it does a large adsorbed molecule, far too high. The methods' agreement is therefore also counted without it."], "members": [{"member": "0", "note": "No path was found."}, {"member": "1", "note": "Its own record lists a doubt.", "r²SCAN+rVV10": 0.84, "HSE06-D3(BJ)": 0.68, "rev-vdW-DF2": 0.66, "RPBE": 0.74, "ωB97M-V": 0.88}, {"member": "2", "r²SCAN+rVV10": 1.1, "HSE06-D3(BJ)": 1.01, "rev-vdW-DF2": 0.96, "RPBE": 0.16, "ωB97M-V": 1.12}], "agreement": {"margin": 0.03, "all methods but RPBE": {"on_each_member's_sign": {"agree": 2, "disagree": 0}, "on_each_pair's_order": {"agree": 1, "disagree": 0}}, "all methods": {"on_each_member's_sign": {"agree": 2, "disagree": 0}, "on_each_pair's_order": {"agree": 0, "disagree": 1}}, "HSE06-D3(BJ) against r²SCAN+rVV10": {"on_each_member's_sign": {"agree": 2, "disagree": 0}, "on_each_pair's_order": {"agree": 1, "disagree": 0}, "mean_difference": -0.125, "mean_absolute_difference_as_percent_of_the_mean_size": 12.9, "mean_absolute_difference_in_changes_between_members_as_percent_of_their_mean_size": 26.9}, "rev-vdW-DF2 against r²SCAN+rVV10": {"on_each_member's_sign": {"agree": 2, "disagree": 0}, "on_each_pair's_order": {"agree": 1, "disagree": 0}, "mean_difference": -0.16, "mean_absolute_difference_as_percent_of_the_mean_size": 16.5, "mean_absolute_difference_in_changes_between_members_as_percent_of_their_mean_size": 15.4}, "ωB97M-V against r²SCAN+rVV10": {"on_each_member's_sign": {"agree": 2, "disagree": 0}, "on_each_pair's_order": {"agree": 1, "disagree": 0}, "mean_difference": 0.03, "mean_absolute_difference_as_percent_of_the_mean_size": 3.1, "mean_absolute_difference_in_changes_between_members_as_percent_of_their_mean_size": 7.7}, "RPBE against r²SCAN+rVV10": {"on_each_member's_sign": {"agree": 2, "disagree": 0}, "on_each_pair's_order": {"agree": 0, "disagree": 1}, "mean_difference": -0.52, "mean_absolute_difference_as_percent_of_the_mean_size": 53.6, "mean_absolute_difference_in_changes_between_members_as_percent_of_their_mean_size": 323.1}}}, {"quantity": "the saddle's energy from the gas, in eV"}, {"quantity": "the adsorption energy, in eV", "methods_and_checks": ["Plane-wave PAW DFT on slabs in the DFT code, with no zero-point terms. A learned potential proposed the structures, r²SCAN+rVV10 converged them, and any other method is a single point on those. This sort of step missed our check against measurements. Against 4 measured apparent activation energies, of silanes with silica's OH and of water with Al–CH₃, with zero-point terms added, r²SCAN+rVV10 was off by 0.27 eV on average (31% of their mean size), and too low in 2. On the same structures the error was 0.26 eV (30%) in HSE06-D3(BJ), 0.28 eV (33%) in rev-vdW-DF2, 0.48 eV (56%) in RPBE. Of 5 differences over 0.3 eV between those cases, r²SCAN+rVV10 had the right sign in 3, and was off by 0.45 eV (55%) on average. One reference was measured in supercritical CO₂, and one is our slope through two measured rates. No barrier of a metal precursor, or on a nitride, was checked. As a rough test of energies, one molecule's ligand exchanges in r²SCAN+rVV10 released this share of a whole cycle's measured heat, which includes the film's condensation: 72% for Al₂O₃. RPBE has no dispersion term, so can put a state that dispersion binds, as it does a large adsorbed molecule, far too high. The methods' agreement is therefore also counted without it."], "members": [{"member": "0", "note": "Its own record lists a doubt.", "r²SCAN+rVV10": -0.79, "HSE06-D3(BJ)": -0.74, "rev-vdW-DF2": -0.72, "RPBE": -0.26, "ωB97M-V": -0.73}, {"member": "1", "note": "Its own record lists a doubt.", "r²SCAN+rVV10": -0.84, "HSE06-D3(BJ)": -0.83, "rev-vdW-DF2": -0.8, "RPBE": -0.44, "ωB97M-V": -0.76}, {"member": "2", "r²SCAN+rVV10": -0.76, "HSE06-D3(BJ)": -0.62, "rev-vdW-DF2": -0.61, "RPBE": -0.09, "ωB97M-V": -0.73}], "agreement": {"margin": 0.03, "all methods but RPBE": {"on_each_member's_sign": {"agree": 3, "disagree": 0}, "on_each_pair's_order": {"agree": 0, "disagree": 0, "too_close_to_tell": 3}}, "all methods": {"on_each_member's_sign": {"agree": 3, "disagree": 0}, "on_each_pair's_order": {"agree": 0, "disagree": 0, "too_close_to_tell": 3}}, "HSE06-D3(BJ) against r²SCAN+rVV10": {"on_each_member's_sign": {"agree": 3, "disagree": 0}, "on_each_pair's_order": {"agree": 2, "disagree": 0, "too_close_to_tell": 1}, "mean_difference": 0.0667, "mean_absolute_difference_as_percent_of_the_mean_size": 8.4, "mean_absolute_difference_in_changes_between_members_as_percent_of_their_mean_size": 162.5}, "rev-vdW-DF2 against r²SCAN+rVV10": {"on_each_member's_sign": {"agree": 3, "disagree": 0}, "on_each_pair's_order": {"agree": 2, "disagree": 0, "too_close_to_tell": 1}, "mean_difference": 0.0867, "mean_absolute_difference_as_percent_of_the_mean_size": 10.9, "mean_absolute_difference_in_changes_between_members_as_percent_of_their_mean_size": 137.5}, "ωB97M-V against r²SCAN+rVV10": {"on_each_member's_sign": {"agree": 3, "disagree": 0}, "on_each_pair's_order": {"agree": 0, "disagree": 0, "too_close_to_tell": 3}, "mean_difference": 0.0567, "mean_absolute_difference_as_percent_of_the_mean_size": 7.1, "mean_absolute_difference_in_changes_between_members_as_percent_of_their_mean_size": 62.5}, "RPBE against r²SCAN+rVV10": {"on_each_member's_sign": {"agree": 3, "disagree": 0}, "on_each_pair's_order": {"agree": 2, "disagree": 0, "too_close_to_tell": 1}, "mean_difference": 0.533, "mean_absolute_difference_as_percent_of_the_mean_size": 66.9, "mean_absolute_difference_in_changes_between_members_as_percent_of_their_mean_size": 337.5}}}, {"quantity": "the reaction energy, in eV", "methods_and_checks": ["Plane-wave PAW DFT on slabs in the DFT code, with no zero-point terms. A learned potential proposed the structures, r²SCAN+rVV10 converged them, and any other method is a single point on those. This sort of step missed our check against measurements. Against 4 measured apparent activation energies, of silanes with silica's OH and of water with Al–CH₃, with zero-point terms added, r²SCAN+rVV10 was off by 0.27 eV on average (31% of their mean size), and too low in 2. On the same structures the error was 0.26 eV (30%) in HSE06-D3(BJ), 0.28 eV (33%) in rev-vdW-DF2, 0.48 eV (56%) in RPBE. Of 5 differences over 0.3 eV between those cases, r²SCAN+rVV10 had the right sign in 3, and was off by 0.45 eV (55%) on average. One reference was measured in supercritical CO₂, and one is our slope through two measured rates. No barrier of a metal precursor, or on a nitride, was checked. As a rough test of energies, one molecule's ligand exchanges in r²SCAN+rVV10 released this share of a whole cycle's measured heat, which includes the film's condensation: 72% for Al₂O₃. RPBE has no dispersion term, so can put a state that dispersion binds, as it does a large adsorbed molecule, far too high. The methods' agreement is therefore also counted without it."], "members": [{"member": "0", "note": "Its own record lists a doubt.", "r²SCAN+rVV10": -0.62, "HSE06-D3(BJ)": -0.59, "rev-vdW-DF2": -0.6, "RPBE": -1.2, "ωB97M-V": -0.58}, {"member": "1", "note": "Its own record lists a doubt.", "r²SCAN+rVV10": -0.6, "HSE06-D3(BJ)": -0.57, "rev-vdW-DF2": -0.57, "RPBE": -1.18, "ωB97M-V": -0.57}, {"member": "2", "r²SCAN+rVV10": -0.56, "HSE06-D3(BJ)": -0.51, "rev-vdW-DF2": -0.53, "RPBE": -0.74, "ωB97M-V": -0.57}], "agreement": {"margin": 0.03, "all methods but RPBE": {"on_each_member's_sign": {"agree": 3, "disagree": 0}, "on_each_pair's_order": {"agree": 0, "disagree": 0, "too_close_to_tell": 3}}, "all methods": {"on_each_member's_sign": {"agree": 3, "disagree": 0}, "on_each_pair's_order": {"agree": 0, "disagree": 0, "too_close_to_tell": 3}}, "HSE06-D3(BJ) against r²SCAN+rVV10": {"on_each_member's_sign": {"agree": 3, "disagree": 0}, "on_each_pair's_order": {"agree": 2, "disagree": 0, "too_close_to_tell": 1}, "mean_difference": 0.0367, "mean_absolute_difference_as_percent_of_the_mean_size": 6.2, "mean_absolute_difference_in_changes_between_members_as_percent_of_their_mean_size": 33.3}, "rev-vdW-DF2 against r²SCAN+rVV10": {"on_each_member's_sign": {"agree": 3, "disagree": 0}, "on_each_pair's_order": {"agree": 2, "disagree": 0, "too_close_to_tell": 1}, "mean_difference": 0.0267, "mean_absolute_difference_as_percent_of_the_mean_size": 4.5, "mean_absolute_difference_in_changes_between_members_as_percent_of_their_mean_size": 16.7}, "ωB97M-V against r²SCAN+rVV10": {"on_each_member's_sign": {"agree": 3, "disagree": 0}, "on_each_pair's_order": {"agree": 0, "disagree": 0, "too_close_to_tell": 3}, "mean_difference": 0.02, "mean_absolute_difference_as_percent_of_the_mean_size": 4.5, "mean_absolute_difference_in_changes_between_members_as_percent_of_their_mean_size": 83.3}, "RPBE against r²SCAN+rVV10": {"on_each_member's_sign": {"agree": 3, "disagree": 0}, "on_each_pair's_order": {"agree": 2, "disagree": 0, "too_close_to_tell": 1}, "mean_difference": -0.447, "mean_absolute_difference_as_percent_of_the_mean_size": 75.3, "mean_absolute_difference_in_changes_between_members_as_percent_of_their_mean_size": 666.7}}}]}